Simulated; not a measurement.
{"pair": "Mo–Rh", "atomic_numbers": [42, 45], "series": ["Short-range repulsion between Mo and another atom", "Short-range repulsion between Rh and another atom"], "about": "The energy of two neutral atoms as they're pushed together, over that of the separate atoms in the same method. It sets how an ion scatters and slows in plasma etching, sputtering and implantation. Each value is that of the lowest electronic state found with the nuclei at rest. A real collision can be too fast to stay in that state, and can eject electrons, and in a solid the neighbours change the last few eV.", "method": "All-electron calculations in PySCF, spin-unrestricted, with scalar relativity (spin-free X2C), Gaussian nuclei, density fitting and no spin–orbit coupling. The basis is Dyall's uncontracted all-electron triple-zeta one, to which we added even-tempered diffuse functions, and d and f functions in its gaps. It has no counterpoise correction. Of the functionals, r²SCAN is the main one, and only ωB97M-V has a term for dispersion.", "search": "At each distance r²SCAN searched the spins and the numbers of filled σ, π, δ and φ orbitals, in the like double-zeta basis, with real orbitals and the symmetry C2v. It moved one electron at a time, tried the neighbouring distances' configurations and orbitals, and tried opposite spins on the two atoms. The other methods ranked up to twelve of its configurations within 2 eV of its lowest, in that basis. Its own lowest few and each of theirs were then run in the triple-zeta basis, where each method gives its lowest. They all start from r²SCAN's orbitals, so they can miss a state that it puts higher or lacks, as where Hartree–Fock would part the two spins further, or slide into another of the same symmetry. No solution's stability was tested, so one may be a saddle point, and too high. For each free atom, up to eight within 2 eV were run in every method. A d-block atom was also run from every high-spin filling of its s and d orbitals, and of their hybrids. Under about 100 eV, Hartree–Fock then made a like search of its own for the pair, and gives the lower of its two results. MP2 and CCSD(T) weren't run on that search's states.", "correlated_methods": "CCSD(T) is unrestricted MP2 in the triple-zeta basis, plus the difference between CCSD(T) and MP2 in the double-zeta one, without its highest empty orbitals. For the pair it's the lowest over the configurations that are lowest in r²SCAN, ωB97M-V or MP2. A run with an amplitude over 0.6 has broken down, and isn't counted, for the pair or for an atom. CCSD(T) also needs the same Hartree–Fock determinant in both bases. So under 100 eV it isn't given where a jump in the difference between their MP2 correlation energies suggests otherwise, as at about 0.2% of points. MP2 and CCSD(T) correlate the outer 31 of the 87 electrons, and are given only at distances where a gap still lies between those and the rest. In MP2 tests of four heavy pairs that freeze shallow shells, that raised the repulsion by up to 4% at 20 to 110 eV, and by up to 16% at a few eV.", "formulas": "ZBL, Kr–C and Molière aren't calculations of this pair. They're the general screened Coulomb formulas that simulators of sputtering and implantation use, with the last two on Firsov's screening length, as in SDTrimSP's manual (Mutzke et al., report IPP 2019-02).", "numerical_checks": "A sample of 89 pairs was searched again, about twice as widely. Atoms with open d shells are the hardest to search, and there is one such atom in 39 of those pairs, and two in 14. Of the sample's 1845 distances, the second search was over 0.05 eV lower at 5 (at worst by 0.08 eV, for Mg–La at 2.2 Å, or 4% of its energy of 2.11 eV), and the first at 4 (at worst by 0.12 eV, for Br–Zr at 2 Å, or 7.1% of its energy of -1.67 eV). At 24 test geometries of 12 pairs, a much finer grid, exact integrals on the same density, and dropping fewer nearly dependent functions each moved r²SCAN's repulsion by at most 0.004 eV, and at most 0.7%.", "lab_check": "This sort of pair hasn't been checked against measurements, which we have only for pairs of noble gases. Pairs of noble gases missed our check against 26 curves of 14 pairs, which were fitted to the scattering of fast beams between 1954 and 1974, and mostly come from one review (Leonas, Sov. Phys. Usp. 15, 266 (1973)). At the middles of those curves, from 0.4 to 78 eV, r²SCAN's closest approach is off by a mean 5.4% (the mark was 5%, the signed mean is +3.7% and the worst 13%), CCSD(T)'s by 5.4% and the ZBL formula's by 9.7%. In its changes between pairs, of a mean 0.61 Å, r²SCAN is off by 21% (the mark was a third), with the right sign in 219 of the 222 over 0.1 Å.", "doubts": ["Some of these results are doubtful; see the notes after them."], "free_atoms_in_r²SCAN": {"Mo": {"spin": 6, "highest_filled_level_eV": -4.82}, "Rh": {"spin": 3, "highest_filled_level_eV": -4.94, "spin_in_other_methods": {"LDA": 1, "MP2": 1}}}, "energies_eV": [{"distance_Å": 0.3, "r²SCAN": 11118.9, "LDA": 11090.7, "PBE0": 11111.9, "ωB97M-V": 11117.6, "Hartree–Fock": 11133.1, "ZBL": 11435.8, "Kr–C": 10858.0, "Molière": 11549.6}, {"distance_Å": 0.35, "r²SCAN": 7624.8, "LDA": 7601.3, "PBE0": 7619.7, "ωB97M-V": 7624.3, "Hartree–Fock": 7640.0, "ZBL": 7652.9, "Kr–C": 7254.9, "Molière": 8075.9}, {"distance_Å": 0.4, "r²SCAN": 5312.1, "LDA": 5292.3, "PBE0": 5307.7, "ωB97M-V": 5310.8, "Hartree–Fock": 5324.5, "ZBL": 5301.1, "Kr–C": 5005.7, "Molière": 5822.7}, {"distance_Å": 0.45, "r²SCAN": 3741.8, "LDA": 3726.0, "PBE0": 3738.7, "ωB97M-V": 3740.8, "Hartree–Fock": 3751.7, "MP2": 3744.9, "CCSD(T)": 3745.9, "ZBL": 3774.8, "Kr–C": 3544.6, "Molière": 4290.8}, {"distance_Å": 0.5, "r²SCAN": 2724.1, "LDA": 2711.3, "PBE0": 2721.7, "ωB97M-V": 2723.3, "Hartree–Fock": 2731.4, "MP2": 2725.6, "CCSD(T)": 2726.4, "ZBL": 2748.9, "Kr–C": 2564.6, "Molière": 3213.0}, {"distance_Å": 0.6, "r²SCAN": 1550.2, "LDA": 1540.8, "PBE0": 1548.7, "ωB97M-V": 1550.0, "Hartree–Fock": 1556.7, "MP2": 1551.7, "CCSD(T)": 1552.7, "ZBL": 1536.2, "Kr–C": 1413.6, "Molière": 1863.8}, {"distance_Å": 0.7, "r²SCAN": 916.8, "LDA": 909.0, "PBE0": 915.5, "ωB97M-V": 916.4, "Hartree–Fock": 922.5, "MP2": 917.6, "CCSD(T)": 918.6, "ZBL": 904.8, "Kr–C": 821.6, "Molière": 1115.5}, {"distance_Å": 0.8, "r²SCAN": 535.2, "LDA": 529.1, "PBE0": 534.1, "ωB97M-V": 534.8, "Hartree–Fock": 540.3, "MP2": 535.1, "CCSD(T)": 536.2, "ZBL": 554.1, "Kr–C": 496.3, "Molière": 682.4}, {"distance_Å": 0.9, "r²SCAN": 312.2, "LDA": 307.5, "PBE0": 311.5, "ωB97M-V": 311.8, "Hartree–Fock": 316.5, "MP2": 311.7, "CCSD(T)": 312.6, "ZBL": 349.9, "Kr–C": 308.5, "Molière": 424.2}, {"distance_Å": 1.0, "r²SCAN": 185.3, "LDA": 181.3, "PBE0": 184.8, "ωB97M-V": 184.9, "Hartree–Fock": 189.3, "MP2": 184.3, "CCSD(T)": 185.3, "ZBL": 226.6, "Kr–C": 195.9, "Molière": 267.0}, {"distance_Å": 1.1, "r²SCAN": 110.9, "LDA": 107.3, "PBE0": 110.5, "ωB97M-V": 110.6, "Hartree–Fock": 115.4, "MP2": 109.4, "CCSD(T)": 110.8, "ZBL": 150.1, "Kr–C": 126.4, "Molière": 169.8}, {"distance_Å": 1.2, "r²SCAN": 66.01, "LDA": 62.57, "PBE0": 65.71, "ωB97M-V": 65.72, "Hartree–Fock": 70.88, "MP2": 64.08, "CCSD(T)": 65.75, "ZBL": 101.4, "Kr–C": 82.55, "Molière": 108.9}, {"distance_Å": 1.3, "r²SCAN": 38.49, "LDA": 35.11, "PBE0": 38.3, "ωB97M-V": 38.25, "Hartree–Fock": 43.79, "MP2": 36.18, "CCSD(T)": 38.09, "ZBL": 69.69, "Kr–C": 54.44, "Molière": 70.28}, {"distance_Å": 1.4, "r²SCAN": 21.57, "LDA": 18.24, "PBE0": 21.52, "ωB97M-V": 21.43, "Hartree–Fock": 27.33, "MP2": 18.91, "CCSD(T)": 21.07, "ZBL": 48.7, "Kr–C": 36.18, "Molière": 45.65}, {"distance_Å": 1.5, "r²SCAN": 11.28, "LDA": 8.0, "PBE0": 11.37, "ωB97M-V": 11.27, "Hartree–Fock": 17.48, "MP2": 8.343, "CCSD(T)": 10.73, "ZBL": 34.55, "Kr–C": 24.19, "Molière": 29.8}, {"distance_Å": 1.6, "r²SCAN": 5.143, "LDA": 1.929, "PBE0": 5.373, "ωB97M-V": 5.294, "Hartree–Fock": 11.73, "MP2": 2.014, "CCSD(T)": 4.558, "ZBL": 24.84, "Kr–C": 16.26, "Molière": 19.54}, {"distance_Å": 1.8, "r²SCAN": -0.407, "LDA": -3.441, "PBE0": 0.058, "ωB97M-V": -0.003, "Hartree–Fock": 6.107, "MP2": -2.58, "CCSD(T)": -0.726, "ZBL": 13.31, "Kr–C": 7.442, "Molière": 8.498}, {"distance_Å": 2.0, "r²SCAN": -2.005, "LDA": -4.739, "PBE0": -1.583, "ωB97M-V": -1.559, "Hartree–Fock": 3.478, "MP2": -2.485, "CCSD(T)": -2.224, "ZBL": 7.415, "Kr–C": 3.451, "Molière": 3.742}], "closest_approach": {"about": "The turning point of a head-on collision with that energy in the centre-of-mass frame, by interpolating each method's energies.", "values": [{"energy_eV": 1, "distance_Å": {"r²SCAN": 1.721, "LDA": 1.622, "PBE0": 1.742, "ωB97M-V": 1.738, "MP2": 1.624, "CCSD(T)": 1.704, "ZBL": 2.762, "Kr–C": 2.328, "Molière": 2.327}, "formulas'_errors_in_%_of_r²SCAN's_distance": {"ZBL": 60.5, "Kr–C": 35.2, "Molière": 35.2}, "of_the_methods_but_Hartree–Fock": {"spread_in_%_of_r²SCAN's_distance": 6.9, "against_ZBL": "all stop the atoms closer together"}}, {"energy_eV": 3, "distance_Å": {"r²SCAN": 1.653, "LDA": 1.577, "PBE0": 1.663, "ωB97M-V": 1.66, "MP2": 1.579, "CCSD(T)": 1.639, "ZBL": 2.331, "Kr–C": 2.037, "Molière": 2.054}, "formulas'_errors_in_%_of_r²SCAN's_distance": {"ZBL": 41.0, "Kr–C": 23.2, "Molière": 24.3}, "of_the_methods_but_Hartree–Fock": {"spread_in_%_of_r²SCAN's_distance": 5.2, "against_ZBL": "all stop the atoms closer together"}}, {"energy_eV": 10, "distance_Å": {"r²SCAN": 1.517, "LDA": 1.476, "PBE0": 1.519, "ωB97M-V": 1.517, "Hartree–Fock": 1.645, "MP2": 1.481, "CCSD(T)": 1.509, "ZBL": 1.896, "Kr–C": 1.724, "Molière": 1.761}, "formulas'_errors_in_%_of_r²SCAN's_distance": {"ZBL": 25.0, "Kr–C": 13.6, "Molière": 16.1}, "of_the_methods_but_Hartree–Fock": {"spread_in_%_of_r²SCAN's_distance": 2.8, "against_ZBL": "all stop the atoms closer together"}}, {"energy_eV": 30, "distance_Å": {"r²SCAN": 1.344, "LDA": 1.325, "PBE0": 1.343, "ωB97M-V": 1.343, "Hartree–Fock": 1.38, "MP2": 1.331, "CCSD(T)": 1.342, "ZBL": 1.542, "Kr–C": 1.446, "Molière": 1.498}, "formulas'_errors_in_%_of_r²SCAN's_distance": {"ZBL": 14.7, "Kr–C": 7.6, "Molière": 11.5}, "of_the_methods_but_Hartree–Fock": {"spread_in_%_of_r²SCAN's_distance": 1.4, "against_ZBL": "all stop the atoms closer together"}}, {"energy_eV": 100, "distance_Å": {"r²SCAN": 1.12, "LDA": 1.113, "PBE0": 1.119, "ωB97M-V": 1.12, "Hartree–Fock": 1.129, "MP2": 1.117, "CCSD(T)": 1.12, "ZBL": 1.204, "Kr–C": 1.155, "Molière": 1.219}, "formulas'_errors_in_%_of_r²SCAN's_distance": {"ZBL": 7.4, "Kr–C": 3.1, "Molière": 8.8}, "of_the_methods_but_Hartree–Fock": {"spread_in_%_of_r²SCAN's_distance": 0.6, "against_ZBL": "all stop the atoms closer together"}}, {"energy_eV": 300, "distance_Å": {"r²SCAN": 0.908, "LDA": 0.905, "PBE0": 0.907, "ωB97M-V": 0.907, "Hartree–Fock": 0.91, "MP2": 0.907, "CCSD(T)": 0.908, "ZBL": 0.935, "Kr–C": 0.906, "Molière": 0.975}, "formulas'_errors_in_%_of_r²SCAN's_distance": {"ZBL": 3.0, "Kr–C": -0.2, "Molière": 7.4}, "of_the_methods_but_Hartree–Fock": {"spread_in_%_of_r²SCAN's_distance": 0.3, "against_ZBL": "all stop the atoms closer together"}}, {"energy_eV": 1000, "distance_Å": {"r²SCAN": 0.683, "LDA": 0.682, "PBE0": 0.683, "ωB97M-V": 0.683, "Hartree–Fock": 0.685, "MP2": 0.684, "CCSD(T)": 0.684, "ZBL": 0.68, "Kr–C": 0.663, "Molière": 0.722}, "formulas'_errors_in_%_of_r²SCAN's_distance": {"ZBL": -0.4, "Kr–C": -3.0, "Molière": 5.6}, "of_the_methods_but_Hartree–Fock": {"spread_in_%_of_r²SCAN's_distance": 0.3, "against_ZBL": "all stop the atoms farther apart"}}, {"energy_eV": 3000, "distance_Å": {"r²SCAN": 0.4843, "LDA": 0.4836, "PBE0": 0.4842, "ωB97M-V": 0.4843, "Hartree–Fock": 0.4848, "MP2": 0.4845, "CCSD(T)": 0.4845, "ZBL": 0.4859, "Kr–C": 0.4754, "Molière": 0.512}, "formulas'_errors_in_%_of_r²SCAN's_distance": {"ZBL": 0.3, "Kr–C": -1.8, "Molière": 5.7}, "of_the_methods_but_Hartree–Fock": {"spread_in_%_of_r²SCAN's_distance": 0.2, "against_ZBL": "all stop the atoms closer together"}}]}, "momentum_transfer_cross_section": {"about": "The classical scattering integral of 1 − cos θ over the impact area, at that energy in the centre-of-mass frame, by our own quadrature. A calculated curve counts only where it's positive, so the pair's attraction is left out. The nuclear stopping is the energy that the moving atom loses to one at rest, integrated over the impact area, and so is that area times half its loss in a head-on collision. It's for the elements' mean masses, and leaves out electronic stopping.", "values": [{"energy_eV": 100, "area_Å²": {"r²SCAN": 4.45, "LDA": 4.4, "PBE0": 4.44, "ωB97M-V": 4.44, "MP2": 4.43, "CCSD(T)": 4.45, "ZBL": 5.28, "Kr–C": 4.81, "Molière": 5.29}, "formulas'_errors_in_%_of_r²SCAN's_area": {"ZBL": 18.5, "Kr–C": 7.9, "Molière": 18.7}, "nuclear_stopping": {"Mo on Rh": {"energy_in_the_laboratory_eV": 193, "eV_Å²": {"r²SCAN": 430.0, "ZBL": 509.0}}, "Rh on Mo": {"energy_in_the_laboratory_eV": 207, "eV_Å²": {"r²SCAN": 461.0, "ZBL": 546.0}}}}, {"energy_eV": 300, "area_Å²": {"r²SCAN": 3.0, "LDA": 2.98, "PBE0": 3.0, "ωB97M-V": 3.0, "MP2": 3.0, "CCSD(T)": 3.0, "ZBL": 3.25, "Kr–C": 3.05, "Molière": 3.48}, "formulas'_errors_in_%_of_r²SCAN's_area": {"ZBL": 8.4, "Kr–C": 1.5, "Molière": 15.8}, "nuclear_stopping": {"Mo on Rh": {"energy_in_the_laboratory_eV": 580, "eV_Å²": {"r²SCAN": 869.0, "ZBL": 942.0}}, "Rh on Mo": {"energy_in_the_laboratory_eV": 622, "eV_Å²": {"r²SCAN": 932.0, "ZBL": 1010.0}}}}, {"energy_eV": 1000, "area_Å²": {"r²SCAN": 1.78, "LDA": 1.77, "PBE0": 1.78, "ωB97M-V": 1.78, "MP2": 1.78, "CCSD(T)": 1.78, "ZBL": 1.78, "Kr–C": 1.69, "Molière": 2.0}, "formulas'_errors_in_%_of_r²SCAN's_area": {"ZBL": 0.5, "Kr–C": -4.8, "Molière": 12.3}, "nuclear_stopping": {"Mo on Rh": {"energy_in_the_laboratory_eV": 1932, "eV_Å²": {"r²SCAN": 1710.0, "ZBL": 1720.0}}, "Rh on Mo": {"energy_in_the_laboratory_eV": 2072, "eV_Å²": {"r²SCAN": 1840.0, "ZBL": 1850.0}}}}, {"energy_eV": 3000, "area_Å²": {"r²SCAN": 0.956, "LDA": 0.953, "PBE0": 0.955, "ωB97M-V": 0.955, "MP2": 0.957, "CCSD(T)": 0.956, "ZBL": 0.948, "Kr–C": 0.905, "Molière": 1.07}, "formulas'_errors_in_%_of_r²SCAN's_area": {"ZBL": -0.8, "Kr–C": -5.3, "Molière": 11.8}, "nuclear_stopping": {"Mo on Rh": {"energy_in_the_laboratory_eV": 5797, "eV_Å²": {"r²SCAN": 2770.0, "ZBL": 2750.0}}, "Rh on Mo": {"energy_in_the_laboratory_eV": 6217, "eV_Å²": {"r²SCAN": 2970.0, "ZBL": 2940.0}}}}]}, "electronic_states": {"about": "In r²SCAN. The screening is the energy as a share of the bare nuclei's repulsion. The spin is the excess of electrons with one spin over those with the other, or 2S. Where S² is well over S(S + 1), the determinant mixes several spin states, and its spin needn't be the true ground state's. Other methods' spins are given where their lowest configuration's differs. A dipole is positive if the second atom's end is. The next configuration's energy is over the lowest's, and is given only where one that was run lies within 1 eV. It has to differ in its numbers of σ, π, δ or φ electrons, or of doubly filled orbitals.", "values": [{"distance_Å": 0.3, "screening": 0.123, "electrons": "32 σ, 39 π, 12 δ, 4 φ", "spin": 1, "S²": 0.76, "highest_filled_level_eV": -4.32, "dipole_D": 0.57, "starts_tried": 15}, {"distance_Å": 0.35, "screening": 0.0981, "electrons": "33 σ, 38 π, 12 δ, 4 φ", "spin": 3, "S²": 3.76, "highest_filled_level_eV": -4.04, "dipole_D": -3.77, "starts_tried": 20}, {"distance_Å": 0.4, "screening": 0.0781, "electrons": "35 σ, 36 π, 12 δ, 4 φ", "spin": 1, "S²": 0.75, "highest_filled_level_eV": -3.48, "dipole_D": -0.35, "spin_in_other_methods": {"Hartree–Fock": 3}, "next_configuration_eV": 0.26, "starts_tried": 22}, {"distance_Å": 0.45, "screening": 0.0619, "electrons": "36 σ, 37 π, 12 δ, 2 φ", "spin": 1, "S²": 1.67, "highest_filled_level_eV": -3.84, "dipole_D": -1.42, "spin_in_other_methods": {"PBE0": 3, "ωB97M-V": 3, "Hartree–Fock": 3, "MP2": 3, "CCSD(T)": 3}, "next_configuration_eV": 0.3, "starts_tried": 25}, {"distance_Å": 0.5, "screening": 0.05, "electrons": "36 σ, 38 π, 13 δ", "spin": 3, "S²": 3.8, "highest_filled_level_eV": -4.51, "dipole_D": -1.9, "next_configuration_eV": 0.29, "starts_tried": 28}, {"distance_Å": 0.6, "screening": 0.0342, "electrons": "35 σ, 38 π, 14 δ", "spin": 5, "S²": 8.75, "highest_filled_level_eV": -3.0, "dipole_D": -2.86, "spin_in_other_methods": {"ωB97M-V": 3}, "next_configuration_eV": 0.19, "starts_tried": 24}, {"distance_Å": 0.7, "screening": 0.0236, "electrons": "36 σ, 38 π, 13 δ", "spin": 3, "S²": 4.2, "highest_filled_level_eV": -4.3, "dipole_D": -1.96, "spin_in_other_methods": {"Hartree–Fock": 5}, "next_configuration_eV": 0.12, "starts_tried": 26}, {"distance_Å": 0.8, "screening": 0.0157, "electrons": "36 σ, 38 π, 13 δ", "spin": 3, "S²": 3.82, "highest_filled_level_eV": -3.65, "dipole_D": -2.55, "next_configuration_eV": 0.61, "starts_tried": 23}, {"distance_Å": 0.9, "screening": 0.0103, "electrons": "36 σ, 38 π, 13 δ", "spin": 3, "S²": 3.81, "highest_filled_level_eV": -4.05, "dipole_D": -2.68, "next_configuration_eV": 0.48, "starts_tried": 24}, {"distance_Å": 1.0, "screening": 0.00681, "electrons": "36 σ, 38 π, 13 δ", "spin": 3, "S²": 3.81, "highest_filled_level_eV": -4.18, "dipole_D": -2.74, "next_configuration_eV": 0.11, "starts_tried": 25}, {"distance_Å": 1.1, "screening": 0.00448, "electrons": "37 σ, 36 π, 14 δ", "spin": 3, "S²": 3.76, "highest_filled_level_eV": -3.58, "dipole_D": -0.81, "next_configuration_eV": 0.05, "starts_tried": 20}, {"distance_Å": 1.2, "screening": 0.00291, "electrons": "37 σ, 36 π, 14 δ", "spin": 3, "S²": 3.76, "highest_filled_level_eV": -3.64, "dipole_D": -1.02, "next_configuration_eV": 0.25, "starts_tried": 31}, {"distance_Å": 1.3, "screening": 0.00184, "electrons": "37 σ, 36 π, 14 δ", "spin": 3, "S²": 3.76, "highest_filled_level_eV": -3.69, "dipole_D": -1.1, "next_configuration_eV": 0.46, "starts_tried": 41}, {"distance_Å": 1.4, "screening": 0.00111, "electrons": "37 σ, 36 π, 14 δ", "spin": 3, "S²": 3.76, "highest_filled_level_eV": -3.73, "dipole_D": -1.12, "next_configuration_eV": 0.49, "starts_tried": 40}, {"distance_Å": 1.5, "screening": 0.000622, "electrons": "37 σ, 36 π, 14 δ", "spin": 3, "S²": 3.76, "highest_filled_level_eV": -3.77, "dipole_D": -1.15, "next_configuration_eV": 0.14, "starts_tried": 40}, {"distance_Å": 1.6, "screening": 0.000302, "electrons": "37 σ, 36 π, 14 δ", "spin": 3, "S²": 3.77, "highest_filled_level_eV": -3.81, "dipole_D": -1.24, "next_configuration_eV": 0.12, "starts_tried": 38}, {"distance_Å": 1.8, "screening": -2.69e-05, "electrons": "37 σ, 36 π, 14 δ", "spin": 3, "S²": 3.77, "highest_filled_level_eV": -3.83, "dipole_D": -1.51, "spin_in_other_methods": {"ωB97M-V": 1, "MP2": 1, "CCSD(T)": 1}, "next_configuration_eV": 0.14, "starts_tried": 30}, {"distance_Å": 2.0, "screening": -0.000147, "electrons": "36 σ, 37 π, 14 δ", "spin": 3, "S²": 4.07, "highest_filled_level_eV": -3.7, "dipole_D": -0.66, "spin_in_other_methods": {"MP2": 1}, "next_configuration_eV": 0.08, "starts_tried": 32}]}, "convergence_with_the_basis": [{"distance_Å": 0.5, "r²SCAN_eV": {"double_zeta": 2741.9, "triple_zeta": 2724.1, "quadruple_zeta": 2717.0}, "triple_over_quadruple_in_%": 0.3}, {"distance_Å": 0.9, "r²SCAN_eV": {"double_zeta": 314.7, "triple_zeta": 312.2, "quadruple_zeta": 310.5}, "triple_over_quadruple_in_%": 0.5}, {"distance_Å": 1.3, "r²SCAN_eV": {"double_zeta": 39.42, "triple_zeta": 38.49, "quadruple_zeta": 38.17}, "triple_over_quadruple_in_%": 0.8}, {"distance_Å": 1.6, "r²SCAN_eV": {"double_zeta": 5.521, "triple_zeta": 5.143, "quadruple_zeta": 5.085}, "triple_over_quadruple_in_%": 1.1}], "against_VASP": {"about": "How close VASP's PAW files can come. These are other runs than those above: r²SCAN without spin and with Fermi smearing of 0.3 eV, for the pair and its atoms, so that both codes treat spin and occupations alike. The values are free energies. VASP had its PBE-made files, a cubic box of 11 Å and the stated cutoff. Its error is against PySCF with all electrons, and includes those of its frozen cores, its overlapping spheres, its cutoff and its box, and that of PySCF's basis. The box's reached 3.5% in tests with Cs, at 3 eV. VASP's error is given as a percentage only where the all-electron repulsion is over 3 eV. A null is a run that didn't converge or finish, as VASP's may not where its spheres overlap far.", "values": [{"distance_Å": 1.0, "all_electrons_eV": 180.9, "VASP_eV": {"Mo and Rh at 400 eV": 44.66, "Mo_pv and Rh_pv at 400 eV": 173.9, "Mo_sv_GW and Rh_sv_GW at 900 eV": 202.3}, "error_in_%": {"Mo and Rh at 400 eV": -75.3, "Mo_pv and Rh_pv at 400 eV": -3.9, "Mo_sv_GW and Rh_sv_GW at 900 eV": 11.8}}, {"distance_Å": 1.1, "all_electrons_eV": 106.6, "VASP_eV": {"Mo and Rh at 400 eV": 22.67, "Mo_pv and Rh_pv at 400 eV": 101.8, "Mo_sv_GW and Rh_sv_GW at 900 eV": 116.2}, "error_in_%": {"Mo and Rh at 400 eV": -78.7, "Mo_pv and Rh_pv at 400 eV": -4.6, "Mo_sv_GW and Rh_sv_GW at 900 eV": 9.0}}, {"distance_Å": 1.2, "all_electrons_eV": 61.88, "VASP_eV": {"Mo and Rh at 400 eV": 10.57, "Mo_pv and Rh_pv at 400 eV": 57.43, "Mo_sv_GW and Rh_sv_GW at 900 eV": 66.04}, "error_in_%": {"Mo and Rh at 400 eV": -82.9, "Mo_pv and Rh_pv at 400 eV": -7.2, "Mo_sv_GW and Rh_sv_GW at 900 eV": 6.7}}, {"distance_Å": 1.3, "all_electrons_eV": 34.38, "VASP_eV": {"Mo and Rh at 400 eV": 4.652, "Mo_pv and Rh_pv at 400 eV": 31.31, "Mo_sv_GW and Rh_sv_GW at 900 eV": 36.28}, "error_in_%": {"Mo and Rh at 400 eV": -86.5, "Mo_pv and Rh_pv at 400 eV": -8.9, "Mo_sv_GW and Rh_sv_GW at 900 eV": 5.5}}, {"distance_Å": 1.4, "all_electrons_eV": 17.45, "VASP_eV": {"Mo and Rh at 400 eV": 1.408, "Mo_pv and Rh_pv at 400 eV": 15.96, "Mo_sv_GW and Rh_sv_GW at 900 eV": 18.27}, "error_in_%": {"Mo and Rh at 400 eV": -91.9, "Mo_pv and Rh_pv at 400 eV": -8.5, "Mo_sv_GW and Rh_sv_GW at 900 eV": 4.7}}, {"distance_Å": 1.5, "all_electrons_eV": 7.151, "VASP_eV": {"Mo and Rh at 400 eV": -1.371, "Mo_pv and Rh_pv at 400 eV": 6.8, "Mo_sv_GW and Rh_sv_GW at 900 eV": 7.455}, "error_in_%": {"Mo and Rh at 400 eV": -119.2, "Mo_pv and Rh_pv at 400 eV": -4.9, "Mo_sv_GW and Rh_sv_GW at 900 eV": 4.2}}, {"distance_Å": 1.6, "all_electrons_eV": 1.031, "VASP_eV": {"Mo and Rh at 400 eV": -3.497, "Mo_pv and Rh_pv at 400 eV": 1.268, "Mo_sv_GW and Rh_sv_GW at 900 eV": 1.134}}, {"distance_Å": 1.8, "all_electrons_eV": -4.389, "VASP_eV": {"Mo and Rh at 400 eV": -5.656, "Mo_pv and Rh_pv at 400 eV": -3.995, "Mo_sv_GW and Rh_sv_GW at 900 eV": -4.363}}, {"distance_Å": 2.0, "all_electrons_eV": -5.665, "VASP_eV": {"Mo and Rh at 400 eV": -6.027, "Mo_pv and Rh_pv at 400 eV": -5.508, "Mo_sv_GW and Rh_sv_GW at 900 eV": -5.652}}, {"distance_Å": 2.2, "all_electrons_eV": -5.395, "VASP_eV": {"Mo and Rh at 400 eV": -5.496, "Mo_pv and Rh_pv at 400 eV": -5.367, "Mo_sv_GW and Rh_sv_GW at 900 eV": -5.388}}, {"distance_Å": 2.4, "all_electrons_eV": -4.604, "VASP_eV": {"Mo and Rh at 400 eV": -4.639, "Mo_pv and Rh_pv at 400 eV": -4.606, "Mo_sv_GW and Rh_sv_GW at 900 eV": -4.599}}]}, "notes_on_the_results": {"doubts": ["At 1, 1.8, 2 Å a coupled-cluster amplitude is over 0.25, so one determinant describes the pair poorly, and MP2 and CCSD(T) are less sure there.", "At 1.4, 1.5, 1.6, 1.8 Å MP2 is over 1.5 eV and over 10% from CCSD(T), so its second order isn't enough there."]}, "run_times": ["a free atom's levels in PySCF, in r²SCAN and then Hartree–Fock, to choose its frozen core, 2 runs (1 atoms): 10 to 23 s each on 16 vCPUs (AMD EPYC).", "all-electron runs of a free atom in PySCF: a search of its configurations in r²SCAN, and then LDA, PBE0, ωB97M-V, Hartree–Fock, MP2 and CCSD(T), 2 runs (1 atoms): 159 to 209 s each on 16 vCPUs (AMD EPYC, Intel Xeon).", "all-electron runs of the pair at each distance in PySCF: a search of its configurations in r²SCAN, and then LDA, PBE0, ωB97M-V, Hartree–Fock, MP2 and CCSD(T) (2 atoms): 10,374 s on 32 vCPUs (AMD EPYC).", "a search of the pair's configurations, in all-electron Hartree–Fock in PySCF (2 atoms): 3,611 s on 16 vCPUs (AMD EPYC).", "all-electron runs of a free atom in PySCF, from each high-spin filling of its s and d orbitals: r²SCAN, LDA, PBE0, ωB97M-V, Hartree–Fock, MP2 and CCSD(T), 2 runs (1 atoms): 159 to 227 s each on 16 vCPUs (AMD EPYC).", "all-electron r²SCAN single points without spin in PySCF, of the pair and its atoms (2 atoms): 223 s on 16 vCPUs (AMD EPYC)."]}